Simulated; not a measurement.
{"film": "amorphous In–Zn oxide (In:Zn = 1:2)", "defect": "none", "method": "Plane-wave PAW DFT in VASP 6.6.1, with the potentials In_d, Ga_d_GW, Zn, O and H, at 450 eV, in a periodic amorphous cell of about 72 metal atoms, made self-consistent at the one k-point (¼, ¼, ¼). Each run begins with a rough one in PBEsol, which in a charged cell gives a BRMIX warning, as it starts from neutral atoms. Every run is a single point at a structure that r²SCAN relaxed in our DFT code, in a cell that a learned potential had quenched. r²SCAN and LAK are meta-GGAs, and HSE06 is a screened hybrid. A quadrupole coupling, as NMR sees it, is C_Q = eQV_zz/h, where V_zz is the largest principal value in size of the electric field gradient at the nucleus, with the atoms at rest and no spin. η is that tensor's asymmetry, from 0 to 1, and near 1 the sign of C_Q means little. Q is 2.85783 for ²H, −25.58 for ¹⁷O, 772 for ¹¹⁵In, 107 for ⁷¹Ga and 122 for ⁶⁷Zn, in mb (Pyykkö, Mol. Phys. 116, 1328, 2018), the last good to 8%. The cores are frozen, so their polarisation is left out. Semicore r²SCAN frees the s and p shells under the metals' d shells, with their _sv_GW potentials at 520 eV. In, Ga and Zn count as bonded to O within 2.65, 2.35 and 2.5 Å, and to H within 2.45, 2.2 and 2.25, and H to O within 1.3.", "film's_making": "The film is modelled by 7 cubic, periodic and stoichiometric cells of 156 atoms, with no surface and no hydrogen of their own. A learned potential cooled each from a melt, at 10 K/ps from 1,900 to 700 K, at no pressure. 1 more of this film's cells was dropped for beginning to crystallise. r²SCAN relaxed the cells to zero pressure, though a cube keeps a shear stress of about 1 GPa, and aged them: it put a vacancy (neutral, and +2) or a proton at each O, or a hydride beside each metal atom, relaxed, undid that and relaxed again, and kept any form that was over 0.04 eV lower with no O–O or metal–metal bond. A wider search can still find lower ones. A sputtered or ALD film isn't made so, and its structure may differ.", "known_errors": "Against PySCF's r²SCAN with all electrons in 11 small molecules, the gradients at In, Ga and Zn were on average 10 to 12% too small with the usual potentials, and 2 to 4% with semicore ones, which free the next s and p shells. With either they were about 4% too small at O, and 3% too large at H. In four cells of amorphous InGaZnO₄, semicore potentials raised In's by 10%, Ga's by 9% and Zn's by 4%. No value here is corrected for that. In five defects' cells with the usual potentials, a cutoff of 600 eV or four k-points moved an element's in r²SCAN by under 1% on average. No larger cell was tried, and no second code has repeated a film.", "lab_check": "Against seven measured couplings of Zn, Ga and O in crystalline oxides and hydroxides, r²SCAN's median miss was 20%, which misses our bar of 15%, LAK's 20% and HSE06's 18%. r²SCAN's were 20 to 26% too small at three Ga, 43% at the one Zn, and up to 17% too large at three O. With semicore potentials, which we tried afterwards, its median miss was 18%. We found none at In or H, or in a film.", "series": "Quadrupole couplings: perfect cells of amorphous In–Zn oxide (In:Zn = 1:2)", "cell": {"name": "cell 4", "atoms": "In24 Zn48 O84", "side_Å": 12.48, "film's_density_g/cm³": 6.17}, "¹¹⁵In": {"columns": "the atom (and its neighbours), its shortest and longest bonds in Å, C_Q in MHz in r²SCAN, LAK, HSE06 and semicore r²SCAN, and η in r²SCAN", "rows": ["0 (5 O) 2.10 2.18 232 229 248 265 0.38", "1 (6 O) 2.12 2.26 -171 -169 -179 -187 0.84", "2 (5 O) 2.06 2.30 178 178 190 182 0.30", "3 (5 O) 2.06 2.29 -74 -73 -78 -76 0.73", "4 (5 O) 2.04 2.47 187 187 197 184 0.78", "5 (5 O) 2.05 2.24 -132 -130 -138 -145 0.71", "6 (5 O) 2.09 2.19 301 298 315 334 0.43", "7 (5 O) 2.04 2.18 120 119 127 131 0.33", "8 (5 O) 2.07 2.35 225 223 239 243 0.54", "9 (6 O) 2.15 2.38 -105 -103 -109 -108 0.88", "10 (6 O) 2.09 2.30 -154 -153 -162 -164 0.71", "11 (6 O) 2.11 2.41 186 185 194 200 0.92", "12 (6 O) 2.09 2.41 331 329 348 352 0.57", "13 (5 O) 2.03 2.28 124 124 130 114 0.68", "14 (5 O) 2.07 2.20 -212 -209 -224 -244 0.46", "15 (6 O) 2.08 2.59 -294 -292 -310 -317 0.76", "16 (5 O) 2.10 2.24 -122 -121 -127 -132 0.57", "17 (5 O) 2.10 2.25 100 98 107 116 0.81", "18 (5 O) 2.08 2.30 -149 -148 -158 -168 0.89", "19 (6 O) 2.11 2.40 -189 -188 -200 -199 0.80", "20 (5 O) 2.05 2.23 -235 -233 -247 249 0.91", "21 (6 O) 2.09 2.38 215 213 226 235 0.62", "22 (6 O) 2.12 2.59 -183 -181 -191 -197 0.91", "23 (6 O) 2.08 2.42 -138 -136 -146 -151 0.52"], "mean_size_of_C_Q_MHz": {"all": {"r²SCAN": 182, "LAK": 180, "HSE06": 191, "semicore r²SCAN": 196}, "the 14 with 5 O": {"r²SCAN": 171, "LAK": 169, "HSE06": 180, "semicore r²SCAN": 185}, "the 10 with 6 O": {"r²SCAN": 197, "LAK": 195, "HSE06": 207, "semicore r²SCAN": 211}}}, "⁶⁷Zn": {"columns": "the atom (and its neighbours), its shortest and longest bonds in Å, C_Q in MHz in r²SCAN, LAK, HSE06 and semicore r²SCAN, and η in r²SCAN", "rows": ["24 (4 O) 1.91 2.06 23.6 24.1 24.0 25.0 0.30", "25 (5 O) 1.89 2.40 -28.7 -29.0 -30.1 -29.4 0.50", "26 (4 O) 1.97 2.07 25.5 26.0 25.7 26.6 0.42", "27 (4 O) 1.93 2.01 -18.0 -18.2 -18.8 -17.3 0.72", "28 (4 O) 1.91 2.07 -19.5 -19.9 -20.5 -20.5 0.87", "29 (4 O) 1.95 2.02 -11.4 -11.6 -12.0 -11.2 0.73", "30 (4 O) 1.88 2.06 -18.3 -18.5 -18.8 -18.1 0.77", "31 (4 O) 1.90 2.15 27.1 27.6 27.6 28.4 0.54", "32 (3 O) 1.89 1.91 52.1 53.2 52.9 53.4 0.04", "33 (4 O) 1.96 1.99 -10.2 -10.4 -10.6 -11.0 0.87", "34 (4 O) 1.96 2.04 14.8 15.2 15.1 15.1 0.70", "35 (4 O) 1.90 2.06 -18.3 -18.5 -19.1 -19.0 0.12", "36 (4 O) 1.95 2.07 -24.6 -24.9 -25.7 -25.2 0.55", "37 (4 O) 1.94 2.15 -26.2 -26.7 -27.3 -26.5 0.24", "38 (4 O) 1.99 2.10 20.7 21.3 21.0 22.1 0.53", "39 (5 O) 1.89 2.25 -31.8 -32.4 -33.0 -31.7 0.62", "40 (3 O) 1.91 1.93 46.3 47.3 47.0 47.5 0.34", "41 (5 O) 2.03 2.25 -12.7 -12.9 -13.1 -11.9 0.50", "42 (4 O) 1.92 2.03 20.3 20.7 20.7 21.2 0.85", "43 (4 O) 1.96 2.00 19.8 20.2 20.0 20.5 0.50", "44 (4 O) 1.93 2.02 13.6 13.7 13.8 14.8 0.47", "45 (5 O) 1.93 2.31 -16.8 -17.2 -17.5 -17.4 0.15", "46 (4 O) 1.90 2.04 -12.4 12.6 -12.9 -13.0 0.98", "47 (5 O) 1.95 2.46 -17.0 -17.4 -17.6 -17.0 0.75", "48 (4 O) 1.91 1.97 20.2 20.5 20.6 20.7 0.52", "49 (4 O) 1.92 2.12 -24.6 -25.0 -25.7 -24.7 0.57", "50 (4 O) 1.91 2.10 21.3 21.8 21.6 22.6 0.84", "51 (4 O) 1.88 2.07 30.5 31.0 31.0 32.5 0.70", "52 (4 O) 1.96 2.05 17.0 17.5 17.3 18.1 0.47", "53 (4 O) 1.92 2.07 22.0 22.4 22.4 22.9 0.94", "54 (4 O) 1.95 1.98 -10.1 -10.2 -10.3 -11.1 0.59", "55 (4 O) 1.93 2.09 -21.7 -22.1 -22.6 -22.8 0.98", "56 (4 O) 1.97 2.08 -18.1 -18.5 -18.7 -20.0 0.69", "57 (4 O) 1.87 2.09 -23.0 -23.3 -23.8 -21.9 0.88", "58 (4 O) 1.92 2.16 25.8 26.4 26.5 26.6 0.75", "59 (4 O) 1.94 2.02 14.7 15.0 15.0 14.9 0.54", "60 (4 O) 1.93 2.09 24.5 25.0 24.7 25.3 0.45", "61 (5 O) 1.95 2.18 17.5 17.8 17.6 18.1 0.54", "62 (4 O) 1.93 2.00 -14.1 -14.4 -14.7 -13.8 0.64", "63 (5 O) 1.96 2.35 15.7 16.0 -16.1 -17.1 0.99", "64 (4 O) 1.93 2.05 -20.3 -20.6 -21.2 -21.9 0.74", "65 (4 O) 1.92 2.07 -22.2 -22.6 -23.4 -23.4 0.50", "66 (4 O) 1.88 1.96 18.9 19.1 19.1 19.6 0.69", "67 (4 O) 1.94 2.00 18.4 18.8 18.8 18.5 0.08", "68 (4 O) 1.94 2.05 13.2 13.3 13.4 13.5 0.66", "69 (4 O) 1.95 1.99 7.9 8.0 8.2 8.1 0.44", "70 (4 O) 1.96 2.04 17.9 18.3 18.0 19.7 0.46", "71 (5 O) 2.00 2.23 11.3 11.5 11.4 11.7 0.67"], "mean_size_of_C_Q_MHz": {"all": {"r²SCAN": 20.4, "LAK": 20.8, "HSE06": 21.0, "semicore r²SCAN": 21.1}, "the 38 with 4 O": {"r²SCAN": 19.2, "LAK": 19.6, "HSE06": 19.8, "semicore r²SCAN": 19.9}, "the 8 with 5 O": {"r²SCAN": 18.9, "LAK": 19.3, "HSE06": 19.6, "semicore r²SCAN": 19.3}}}, "¹⁷O": {"columns": "the atom (and its neighbours), its shortest and longest bonds in Å, C_Q in MHz in r²SCAN, LAK, HSE06 and semicore r²SCAN, and η in r²SCAN", "rows": ["72 (Zn4) 1.95 2.06 2.09 1.98 2.16 2.09 0.55", "73 (Zn4) 1.90 2.12 -3.02 -2.92 -3.09 -3.01 0.28", "74 (In2Zn3) 2.07 2.31 2.63 2.52 2.70 2.62 0.38", "75 (In2Zn2) 1.90 2.17 -2.06 -1.96 -2.17 -2.05 0.59", "76 (In2Zn2) 1.93 2.30 2.08 2.03 2.18 2.09 0.52", "77 (In2Zn2) 1.97 2.25 -3.17 -3.01 -3.36 -3.15 0.70", "78 (InZn3) 1.96 2.18 -2.14 -2.01 -2.27 -2.14 0.56", "79 (In2Zn2) 1.92 2.40 -2.21 -2.12 -2.27 -2.20 0.49", "80 (In2Zn2) 2.04 2.19 3.20 2.98 3.39 3.19 0.03", "81 (In2Zn2) 1.97 2.22 -1.20 -1.15 -1.26 -1.20 0.75", "82 (InZn3) 1.96 2.11 2.11 1.95 2.23 2.10 0.62", "83 (InZn2) 1.92 2.05 5.24 4.92 5.49 5.24 0.36", "84 (InZn2) 1.88 2.10 2.93 2.65 3.11 2.93 0.25", "85 (In2Zn2) 2.01 2.23 -2.30 -2.19 -2.50 -2.30 0.76", "86 (In3Zn) 1.96 2.59 2.40 2.26 2.51 2.38 0.75", "87 (In2Zn2) 1.92 2.24 -1.97 -1.93 -2.01 -1.96 0.68", "88 (In2Zn) 1.88 2.13 2.66 2.45 2.84 2.65 0.43", "89 (In3Zn) 2.04 2.40 4.54 4.28 4.77 4.54 0.49", "90 (InZn3) 1.96 2.23 2.25 2.16 2.33 2.23 0.90", "91 (InZn3) 1.91 2.35 4.87 4.60 5.07 4.85 0.45", "92 (In2Zn2) 1.98 2.23 2.35 2.20 2.54 2.34 0.94", "93 (In2Zn3) 1.99 2.29 -2.53 -2.46 -2.66 -2.51 0.68", "94 (InZn3) 1.94 2.10 -3.26 -3.12 -3.46 -3.23 0.78", "95 (In2Zn) 1.91 2.12 5.57 5.26 5.80 5.56 0.55", "96 (In2Zn2) 1.96 2.16 0.76 0.76 0.74 0.76 0.75", "97 (In3Zn) 1.95 2.59 4.01 3.74 4.16 3.99 0.38", "98 (InZn3) 1.96 2.23 2.74 2.62 2.79 2.72 0.65", "99 (InZn3) 1.95 2.09 1.00 0.95 1.11 1.00 0.29", "100 (In2Zn2) 1.87 2.17 0.99 1.01 0.93 0.97 0.34", "101 (In2Zn2) 1.96 2.15 -2.05 -1.98 -2.18 -2.02 0.61", "102 (Zn5) 1.93 2.16 2.95 2.84 3.01 2.93 0.46", "103 (InZn3) 1.98 2.15 -1.81 -1.76 -1.93 -1.81 0.09", "104 (InZn3) 1.93 2.11 2.82 2.67 2.93 2.80 0.87", "105 (Zn4) 1.94 2.08 2.35 2.26 2.41 2.34 0.14", "106 (In3Zn2) 2.02 2.42 -2.46 -2.39 -2.48 -2.44 0.38", "107 (InZn2) 1.92 2.08 4.57 4.26 4.81 4.56 0.34", "108 (InZn3) 1.96 2.06 -2.20 -2.03 -2.39 -2.20 0.93", "109 (InZn2) 1.90 2.09 4.55 4.24 4.76 4.55 0.29", "110 (In2Zn2) 1.97 2.25 -3.27 -3.07 -3.49 -3.25 0.84", "111 (In2Zn2) 1.92 2.23 -1.67 -1.59 -1.77 -1.66 0.81", "112 (InZn3) 1.98 2.08 3.51 3.38 3.68 3.49 0.79", "113 (In2Zn) 1.93 2.10 3.10 2.87 3.28 3.09 0.37", "114 (In2Zn2) 1.95 2.19 4.92 4.54 5.18 4.92 0.11", "115 (InZn3) 1.97 2.16 -2.55 -2.43 -2.71 -2.54 0.82", "116 (In2Zn2) 1.93 2.35 1.94 1.88 2.00 1.93 0.49", "117 (In4) 2.12 2.34 2.56 2.43 2.67 2.54 0.43", "118 (In2Zn2) 1.94 2.23 1.92 1.85 2.00 1.90 0.93", "119 (InZn3) 1.96 2.09 1.82 1.64 1.96 1.83 0.33", "120 (Zn4) 1.97 2.03 -2.30 -2.27 -2.34 -2.28 0.71", "121 (InZn3) 1.91 2.38 2.51 2.38 2.60 2.51 0.92", "122 (In2Zn2) 2.04 2.21 1.84 1.72 2.01 1.84 0.82", "123 (In2Zn2) 2.00 2.17 -3.95 -3.75 -4.15 -3.92 0.29", "124 (InZn3) 1.97 2.16 -2.43 -2.27 -2.58 -2.43 0.70", "125 (Zn4) 1.94 2.25 2.37 2.30 2.43 2.36 0.65", "126 (InZn3) 1.96 2.20 -2.33 -2.19 -2.46 -2.34 0.53", "127 (InZn3) 1.94 2.10 -1.40 -1.36 -1.46 -1.40 0.41", "128 (InZn3) 1.92 2.10 2.23 2.01 2.35 2.23 0.62", "129 (InZn3) 1.99 2.11 2.65 2.49 -2.80 2.64 0.99", "130 (InZn3) 1.93 2.23 2.60 2.53 2.71 2.60 0.20", "131 (InZn2) 1.98 2.07 3.56 3.36 3.71 3.54 0.36", "132 (In2Zn2) 2.03 2.19 -2.48 -2.27 -2.69 -2.49 0.45", "133 (In2Zn2) 1.90 2.26 2.84 2.68 2.98 2.84 0.34", "134 (In4) 2.15 2.30 -1.95 -1.90 -2.00 -1.93 0.94", "135 (In3Zn) 2.00 2.20 2.05 1.95 2.09 2.06 0.95", "136 (InZn3) 1.89 2.28 2.47 2.26 2.59 2.47 0.35", "137 (InZn3) 1.91 2.22 -1.19 -1.17 -1.23 -1.18 0.73", "138 (In2Zn) 1.96 2.14 5.29 5.00 5.51 5.27 0.45", "139 (Zn3) 1.91 2.00 1.96 1.88 2.05 1.95 0.43", "140 (In2Zn2) 1.93 2.30 3.42 3.28 3.52 3.41 0.44", "141 (InZn3) 1.93 2.47 -1.71 -1.67 -1.76 -1.69 0.64", "142 (In2Zn2) 1.92 2.58 3.14 3.01 3.30 3.13 0.54", "143 (In2Zn2) 1.96 2.23 -2.38 -2.23 -2.53 -2.37 0.81", "144 (InZn3) 1.96 2.16 -1.68 -1.66 -1.68 -1.67 0.50", "145 (InZn3) 1.94 2.17 2.88 2.73 3.00 2.87 0.61", "146 (In2Zn) 1.88 2.05 4.35 3.91 4.63 4.34 0.67", "147 (In2Zn2) 1.91 2.46 3.82 3.53 4.04 3.81 0.09", "148 (InZn3) 1.89 2.20 1.24 1.20 -1.24 1.23 0.96", "149 (In2Zn2) 1.96 2.24 -1.67 -1.59 -1.85 -1.67 0.70", "150 (In2Zn2) 1.94 2.41 -2.46 -2.32 -2.55 -2.45 0.62", "151 (In4) 2.15 2.20 -0.48 -0.42 -0.52 -0.48 0.63", "152 (In2Zn) 1.95 2.13 3.03 2.85 3.18 3.02 0.86", "153 (InZn3) 2.00 2.17 -2.21 -2.19 2.23 -2.20 0.95", "154 (InZn3) 2.01 2.21 -2.80 2.66 -2.90 -2.79 0.99", "155 (Zn4) 1.95 2.02 -2.44 -2.39 -2.48 -2.42 0.76"], "mean_size_of_C_Q_MHz": {"all": {"r²SCAN": 2.64, "LAK": 2.5, "HSE06": 2.76, "semicore r²SCAN": 2.63}, "the 12 with 3 metals": {"r²SCAN": 3.9, "LAK": 3.64, "HSE06": 4.1, "semicore r²SCAN": 3.89}, "the 68 with 4 metals": {"r²SCAN": 2.41, "LAK": 2.29, "HSE06": 2.52, "semicore r²SCAN": 2.4}, "the 4 with 5 metals": {"r²SCAN": 2.64, "LAK": 2.55, "HSE06": 2.71, "semicore r²SCAN": 2.63}}}, "run_times": ["r²SCAN ground state, with core levels and field gradients, in VASP (156 atoms): 675 s on 16 vCPUs (AMD EPYC).", "LAK ground state, with core levels and field gradients, in VASP (156 atoms): 681 s on 16 vCPUs (AMD EPYC).", "HSE06 ground state, with core levels and field gradients, in VASP (156 atoms): 2,983 s on 16 vCPUs (AMD EPYC).", "semicore r²SCAN ground state, with core levels and field gradients, in VASP (156 atoms): 1,479 s on 16 vCPUs (AMD EPYC)."]}